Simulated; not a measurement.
{"formula": "Pb(OH)I", "space_group": "Pnma", "property": "point defect", "of": {"defect": "O vacancy"}, "method": {"name": "r²SCAN supercell at one k-point, searched from several starting structures in PBEsol, corrected for its size, and set against HSE06's band edges", "program": "VASP 6.6.1, with our DFT code for the band edges and the permittivity, and pydefect 0.10.1 for the correction", "known_error": "Seven anion vacancies' levels were 0.6 eV from measured ones on average; formation energies were 0.5 eV off for Schottky and Frenkel pairs, nearly all in halides, and a like calculation of neutral oxygen vacancies was 0.8 eV off."}, "notes": ["Charges from +4 to −2 were calculated, in a supercell of 64 atoms whose images lie 11.6 Å apart. There, at one mean-value k-point, away from Γ, VASP relaxed 14 defect structures with PBEsol, and then, with r²SCAN, the best at each charge that the defect held. A relaxation stops, often at its first step in the second functional, once it is predicted to gain under 4 meV more in the first or 8 meV in the second, and that gain is counted. One that runs out of steps may have up to 50 meV left. The size correction (after Kumagai and Oba) uses a static permittivity of 16 to 40 by axis.", "The remaining notes are on the crystal's structure and ground state.", "The gap in r²SCAN is typically 20 to 30% too narrow, by our tests.", "With spin–orbit coupling a gap in r²SCAN is usually too narrow, so it needn't be nearer the real one than the gap without."], "caution": "Some of these results are doubtful; see the notes after them.", "values": {"host_band_gap_eV": 3.68, "stable_charges": [2, 0, -2], "transition_levels": [{"charges": "+2/0", "above_valence_band_eV": 1.27, "below_conduction_band_eV": 2.41}, {"charges": "0/-2", "above_valence_band_eV": 3.36, "below_conduction_band_eV": 0.33}], "formation_energy_with_fermi_level_at_valence_band_top_eV": {"+2": -1.05, "0": 1.49, "-1": 4.96, "-2": 8.21}, "formation_energy_with_fermi_level_in_mid_gap_eV": 1.49, "growth_for_these_energies": {"chemical_potentials_from_elements_at_0_K_eV": {"O": -2.12}, "in_equilibrium_with": ["I₂ gas at 1000 K and 1 bar", "solid Pb₃O₂I₂ from the Materials Project", "solid Pb₃O₂(OH)I (structure by analogy)"]}, "opposite_growth": {"chemical_potentials_from_elements_at_0_K_eV": {"O": -1.72}, "in_equilibrium_with": ["H₂ gas at 1000 K and 1 bar", "solid H₂O from the Materials Project", "solid Pb₃O₂(OH)I (structure by analogy)"], "adds_to_formation_energy_eV": 0.4}, "capture_of_a_carrier": {"charge_before": -2, "captures": "hole", "zero_phonon_line_eV": 3.25, "relaxation_energy_eV": 0.67, "mean_phonon_energy_meV": 36, "huang_rhys_factor": null, "classical_barrier_to_nonradiative_capture_eV": 2.49, "emission_peak_if_radiative_eV": 2.58, "emission_width_at_300_K_eV": 0.47}}, "structure": {"cell": {"a": 7.915, "b": 4.233, "c": 10.557}, "sites": [["Pb", "4c", 0.1803, 0.25, 0.0794], ["O", "4c", 0.3858, 0.25, 0.4656], ["H", "4c", 0.3146, 0.25, 0.3911], ["I", "4c", 0.4483, 0.25, 0.8189]], "relaxed_in": "r²SCAN", "starting_structure": "a measured one from the Crystallography Open Database"}, "ground_state": {"method": "r²SCAN", "program": "our DFT code", "energy_above_hull_meV_per_atom": 0, "magnetic_order": "none"}, "notes_on_the_results": {"notes": ["Aligned by the mean electrostatic potential, HSE06's valence-band top lies 0.34 eV below r²SCAN's, and its conduction-band bottom 0.11 eV above r²SCAN's, whose gap is 3.23 eV with the supercell's settings. These values leave out spin–orbit coupling, which narrows the ground state's gap by 0.61 eV. Unless it is said below, a deep level stays put while those edges move, so its depth changes by that edge's shift.", "The level (+2/0) takes more than one electron at once (negative U), and there the charge +1 lies 1.15 eV higher. The level (0/−2) takes more than one electron at once (negative U), and there the charge −1 lies 0.11 eV higher.", "At a charge of +2, one H atom nearby moves 2.1 Å away from the site, and then has 2 I at 1.84 to 2.02 Å. At a charge of 0, one H atom nearby moves 1.1 Å, into the empty site, and then has 3 Pb at 2.08 to 2.51 Å. At a charge of −2, one H atom nearby moves 1.3 Å, into the empty site, and then has 2 Pb at 1.96 to 2.19 Å.", "By these energies the crystal can't form from H₂, I₂ and O₂ at 1000 K and 1 bar (−0.71 eV for H, −1.06 eV for I and −1.10 eV for O), so the growth that needs the least of those gases is taken, whether or not it is the best.", "At a charge of −2 the defect can capture a hole from the valence-band top, which frees 3.25 eV. The atoms then move, by 9.5 amu^½ Å in mass-weighted distance, and give 0.67 eV to phonons, so the emission peaks at 2.58 eV. Of that relaxation, 0.26 eV is the correction for the cell's size, mostly for the ions' polarisation beyond it. The motion and its forces are only those within the cell. By the forces that set off that motion, the phonons' mean energy is 36 meV, and so the Huang–Rhys factor is 18. That makes the band 0.37 eV wide at half its height in the cold, and 0.47 eV at 300 K. The two states' parabolas cross 2.5 eV up, which is the classical barrier to capture without light. Any error in HSE06's gap passes into these energies. This capture is at the level (−1/−2), 3.25 eV above the valence-band top and 0.44 eV below the conduction-band bottom. That isn't among the levels above, since the state at a charge of −1 misses being stable by 0.11 eV where it comes nearest. In that state, with one unpaired electron and 69% of the atoms' spin on three Pb, one H atom nearby moves 1.1 Å, into the empty site, and then has 3 Pb at 2.14 to 2.50 Å. Stiff modes rule the phonons' mean energy, and far softer ones the atoms' motion, so that Huang–Rhys factor can't be trusted. The hole is taken from its band's edge, though by this method it first traps itself in this crystal, by 0.36 eV, which would lower the zero-phonon line by as much. In our tests in GaN, this method's emission peaks were 0.15 to 0.9 eV too low.", "With the Fermi level at the valence-band top, the formation energy is 1.37 eV at a charge of +1. By these runs that charge is never stable.", "With the Fermi level less than 0.53 eV above the valence-band top its energy is below zero, so it would form until it had pushed the Fermi level back.", "At a charge of 0 it has in effect become H on O's site beside a vacancy of H. No barrier to that change was calculated, so a plain vacancy may persist, with other levels. Only the nearest neighbours are listed, so longer bonds may be left out. In such a compound of Pb, HSE06's gap may be too wide as well as too narrow, and the levels' depths err with it. The edges' error also passes into the formation energies of charged states, and of those with a shallow or localised carrier."]}, "run_times": {"this_property": ["Our DFT code, r²SCAN single point, 2 runs (16 atoms): 9 s (36 k-points) and 16 s (120 k-points) on 4 vCPUs (AMD EPYC).", "Our DFT code, HSE06 single point with band energies (16 atoms, 20 k-points, bands at 7 k-points): 76 s on 16 vCPUs (Intel Xeon).", "Our DFT code, r²SCAN single point with band energies (16 atoms, 72 k-points, bands at 4 k-points): 9 s on 4 vCPUs (AMD EPYC).", "Our DFT code, r²SCAN DFPT Γ-point phonons, permittivity and Born charges with their ground state (16 atoms, 36 k-points, further k-points of its own for the field's response): 45 s on 16 vCPUs (AMD EPYC).", "Our DFT code, r²SCAN DFPT Γ-point phonons with their ground state (16 atoms, 120 k-points): 45 s on 16 vCPUs (AMD EPYC).", "pydefect, finite-size charge corrections, 18 runs: 1 to 3 s each on 4 vCPUs (AMD EPYC), summing to 37 s.", "Its runs, timed or not, include those on the perfect crystal, and any on an element, but not those behind its hull of competing phases."]}}